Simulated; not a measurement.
{"property": "binding energies and charge levels of a defect pair", "host": "silicon", "formula": "Si", "space_group": "Fd-3m", "defect": "Al on a site of Si next to Te on a site of Si", "symbol": "Al_Si–Te_Si", "method": "The defects' values and the gaps are calculated by DFT, and not measured. The main ones are the hybrid HSE06's, with r²SCAN's beside them where those were obtained. The program is the DFT code, a plane-wave PAW code, at 420 eV, with one mean-value k-point in each supercell. In every functional the cell is held at r²SCAN's lattice, and the host's sites and the distances between them are r²SCAN's. At each charge r²SCAN relaxed many starts in the small cell (sites, bonds made or broken, spins and random moves), and the best of those in the main cell. HSE06 then relaxed the best few at the charges that might be stable, with further starts where a carrier might settle on one atom. In the main cell the lowest states' energies add r²SCAN's change from that k-point to a 2×2×2 mesh. Charged cells have Kumagai and Oba's correction (Phys. Rev. B 89, 195205), by our own code, with the static permittivity. Band edges are the perfect crystal's in the same functional, a hybrid's from a coarse mesh plus r²SCAN's change to a fine one, and they aren't shifted to the measured gap. As a check of the size, r²SCAN's lowest structures were relaxed again in the large cell. There is no spin–orbit coupling, dispersion term or vibrational energy. Each run's spin is collinear and fixed. Open shells with no net spin were tried only on dangling bonds in a covalent crystal, or where some moments had turned over by themselves. Holes on separate anions were mostly tried only with parallel spins, so their net spin is undecided.", "known_error": "Against 60 measured levels of pairs, most of them in Si and none a deep one in an oxide, this method's HSE06 missed by 0.09 eV on average and by at most 0.42, so close levels or spins may be in the wrong order, and 14 of the 60 came out metastable or at or beyond a band's edge. Against 18 measured binding energies HSE06 missed by 0.21 eV on average and by at most 0.74, nearly always binding too strongly. Other functionals' values weren't checked against measurements. Levels in wide-gap oxides and nitrides are probably less sure, since they move with the share of exact exchange. The large cell moved about 95% of r²SCAN's levels and bindings by 0.09 eV or less, though it tends to move a layered host's further. Searching 61 defects again, with three times the random moves, found a lower state in HSE06 for 5 of them, by 0.2 to 0.5 eV, and at 7 of 183 stable charges.", "definitions": "The two parts are nearest neighbours of their kinds of site, and an interstitial lies beside its partner or on an atom beside it. A binding energy is the separate parts' energy less the pair's, so it's positive where they attract. At a fixed charge the parts share it in the cheapest way that their counted states allow, which may leave a hole (h⁺) or an electron (e⁻) to the crystal. At a given Fermi level each has its own stable charge, and electrons come and go at that level. A neutral defect is the lowest of its neutral state and its charged ones with their carriers given to the crystal, at the band's edge or self-trapped. Each charge has the lowest sites, shape and spin that were found for it, so a level may join states on unlike sites. Levels are thermodynamic. Stable charges, structures and unlabelled values are HSE06's. A level at or just beyond an edge is of a localised state, and may lie inside the real gap, above all where HSE06's is too narrow. Another functional's values are for the same charges, from its own valence band, and may lie outside its own gap. They're left out where no such state was obtained in it, or its lowest isn't counted. A state isn't counted if a carrier has over 30% of its weight spread on the far half of the atoms, so shallow, hydrogen-like levels are missing, and such a donor or acceptor shows as charged across the gap. Nor is one in which the host breaks down at an extreme charge, by joining its anions with more holes than the parts bring or by further atoms leaving their sites, though most that have a milder charge's shape do count, as do most pairs with v_O at +2. Such states weren't searched in full. A state's energy is its cell's less the perfect cell's, with its electrons exchanged at the valence band's top and no reservoir for its atoms. Its nearest atoms are in Å from its middle. An atom's moment is the spin in its share of the cell, which can be a neighbour's dangling bond's. A small v is a vacancy.", "notes_with_values_in_HSE06_unless_they_name_another_method": [], "band_gap_eV": {"HSE06": 1.14, "r2SCAN": 0.77}, "binding_energies": {"at_fixed_charge": [{"reaction": "Al_Si(-1) + Te_Si(+2) → Al_Si–Te_Si(+1)", "binding_eV": {"HSE06": 1.32, "r2SCAN": 1.29, "r2SCAN_in_the_large_cell": 1.29}}, {"reaction": "Al_Si(-1) + Te_Si(+1) → Al_Si–Te_Si(0)", "binding_eV": {"HSE06": 1.0, "r2SCAN": 0.97, "r2SCAN_in_the_large_cell": 0.99}}], "by_fermi_level_in_HSE06": [{"fermi_level": "the valence band's top", "reaction": "Al_Si(-1) + Te_Si(+2) → Al_Si–Te_Si(+1)", "binding_eV": {"HSE06": 1.32}}, {"fermi_level": "mid-gap", "reaction": "Al_Si(-1) + Te_Si(+2) → Al_Si–Te_Si(+1)", "binding_eV": {"HSE06": 1.32}}, {"fermi_level": "the conduction band's bottom", "reaction": "Al_Si(-1) + Te_Si(0) → Al_Si–Te_Si(0) + e⁻", "binding_eV": {"HSE06": 0.86}}], "between_neutral_defects_in_HSE06": {"binding_eV": {"HSE06": 2.01}, "with_their_carriers_in_the_crystal": ["Al_Si(-1)"]}, "further_apart_in_r2SCAN": {"charge": 1, "about": "Some pairings beyond nearest neighbours, on the nearest pair's kinds of site, each relaxed once at its spin, with no search. A negative energy means that it's bound more strongly.", "pairings": [{"sites_apart_Å": 3.85, "energy_above_the_nearest_pair_eV": {"r2SCAN": 0.67}}, {"sites_apart_Å": 4.52, "energy_above_the_nearest_pair_eV": {"r2SCAN": 0.74}}, {"sites_apart_Å": 5.45, "energy_above_the_nearest_pair_eV": {"r2SCAN": 0.83}}]}}, "stable_charges_in_HSE06": [1, 0], "charge_transition_levels": [{"transition": "(+1/0)", "above_valence_band_eV": {"HSE06": 1.06, "r2SCAN": 0.72, "r2SCAN_in_the_large_cell": 0.7}, "below_conduction_band_in_HSE06_eV": 0.08}], "parts_alone": {"Al_Si": {"stable_charges_in_HSE06": [-1], "charge_transition_levels": []}, "Te_Si": {"stable_charges_in_HSE06": [2, 1, 0], "charge_transition_levels": [{"transition": "(+2/+1)", "above_valence_band_eV": {"HSE06": 0.74, "r2SCAN": 0.4, "r2SCAN_in_the_large_cell": 0.4}, "below_conduction_band_in_HSE06_eV": 0.41}, {"transition": "(+1/0)", "above_valence_band_eV": {"HSE06": 1.01, "r2SCAN": 0.68, "r2SCAN_in_the_large_cell": 0.66}, "below_conduction_band_in_HSE06_eV": 0.13}]}}, "states": [{"method": "HSE06, with r²SCAN's change to the finer mesh in its energy", "charge": 1, "stable_for_fermi_levels_eV": [0.0, 1.06], "net_spin_μB": 0, "structure": "One Al lies 0.30 Å from a 4-fold site of Si, with 3 Si at 2.39 to 2.40 Å and 1 Te at 2.69 Å. One Te lies on a 4-fold site of Si, with 3 Si at 2.59 to 2.60 Å and 1 Al at 2.69 Å. Those two atoms are 2.69 Å apart.", "energy_eV": {"HSE06": -6248.965}, "of_which_Kumagai_Oba_correction_eV": 0.155, "nearest_atoms": ["Al -0.78 0.78 0.78", "Te 0.78 -0.78 -0.78", "Si -2.03 2.03 -0.83", "Si 0.83 2.03 2.03", "Si -2.03 -0.83 2.03", "Si 2.26 -2.27 0.74", "Si -0.74 -2.27 -2.26", "Si 2.27 0.74 -2.27"]}, {"method": "HSE06, with r²SCAN's change to the finer mesh in its energy", "charge": 0, "stable_for_fermi_levels_eV": [1.06, 1.14], "net_spin_μB": 1, "structure": "One Al lies on a 4-fold site of Si, with 3 Si at 2.40 Å and 1 Te at 2.69 Å. One Te lies on a 4-fold site of Si, with 3 Si at 2.62 Å and 1 Al at 2.69 Å. Those two atoms are 2.69 Å apart. No atom near it has a moment of 0.1 μB.", "energy_eV": {"HSE06": -6247.905}, "of_which_Kumagai_Oba_correction_eV": 0, "nearest_atoms": ["Al -0.78 -0.78 0.78", "Te 0.78 0.78 -0.78", "Si 0.79 -2.06 2.06", "Si -2.06 0.79 2.06", "Si -2.06 -2.06 -0.79", "Si 2.24 2.24 0.82", "Si 2.24 -0.82 -2.24", "Si -0.83 2.24 -2.24"]}, {"method": "HSE06, with r²SCAN's change to the finer mesh in its energy", "charge": -1, "stable_for_fermi_levels_eV": null, "net_spin_μB": 0, "structure": "One Al lies on a 4-fold site of Si, with 3 Si at 2.40 Å and 1 Te at 2.69 Å. One Te lies on a 4-fold site of Si, with 3 Si at 2.64 Å and 1 Al at 2.69 Å. Those two atoms are 2.69 Å apart.", "energy_eV": {"HSE06": -6246.632}, "of_which_Kumagai_Oba_correction_eV": 0.019}], "search": {"charges_tried": [-3, -2, -1, 0, 1, 2, 3], "r2SCAN_relaxations_in_the_small_cell": 234, "r2SCAN_relaxations_in_the_main_cell": 7, "HSE06_relaxations": 3}, "host_crystal": {"lattice": "relaxed in r²SCAN", "primitive_cell_Å": ["0.0000 2.7221 -2.7221", "-2.7221 -2.7221 0.0000", "0.0000 2.7221 2.7221"], "atoms_Å": ["Si -2.0415 0.6805 -2.0416", "Si -0.6805 2.0416 2.0416"], "static_permittivity_in_r2SCAN_xx_yy_zz": [11.7, 11.7, 11.7], "supercells": {"small": {"atoms": 64, "nearest_image_Å": 10.9}, "main": {"atoms": 216, "nearest_image_Å": 16.3, "matrix": [[-3, -6, -3], [-3, 0, 3], [-3, 0, -3]], "k_point": [0.23, -0.23, -0.25]}, "large": {"atoms": 512, "nearest_image_Å": 21.8}}}, "run_times": ["search of many r²SCAN relaxations, four at a time, in the small cell, 11 runs (64 atoms): 233 to 1,095 s each on 16 vCPUs (AMD EPYC).", "r²SCAN relaxation, in the main cell, 11 runs: 70 to 289 s each on 8 vCPUs (AMD EPYC, Intel Xeon).", "HSE06 band edges, in the primitive cell (2 atoms): 7 s on 32 vCPUs (AMD EPYC).", "r²SCAN band edges, in the primitive cell, 2 runs (2 atoms): 6 to 14 s each on 32 vCPUs (AMD EPYC).", "HSE06 relaxation, in the main cell, 4 runs: 7 to 17 s each on one H100.", "r²SCAN single point, in the main cell on 2×2×2 k-points, 10 runs: 87 to 326 s each on 16 vCPUs (AMD EPYC).", "r²SCAN single point, in the main cell, 3 runs: 58 to 156 s each on 8 vCPUs (AMD EPYC).", "r²SCAN relaxation, in the large cell: 113 s on 32 vCPUs (AMD EPYC).", "r²SCAN relaxation, in the large cell, 3 runs: 9 to 19 s each on one H100."]}